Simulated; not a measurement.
{"material": "amorphous SiO₂/largely crystalline HfO₂ with an oxide layer of 75% Lu and 25% Ga", "family": "dipole layers between amorphous silica and largely crystalline hafnia", "design": {"dopant": "Ga", "codopant": "Lu", "share": 75}, "added_cations_1e14_per_cm2": {"Ga": 1.81, "Lu": 5.44}, "method": "Learned potentials made this structure. NEP89 quenched the two films, and PET-MAD relaxed them, and then, with every mass set to 25 u, melted the middle of the stack at 5000 K, held it at 3200 K for 4.5 ps, cooled it to 1400 K in 9 ps and then to 100 K, and relaxed it. r²SCAN at 500 eV (PAW, Γ point, dipole correction) then relaxed it for up to 12 steps, towards 0.12 eV/Å. Atoms tagged 0 stayed where the potentials put them, and those tagged 2 moved as one body. The undoped stacks' and crystalline oxides' values were calculated beforehand in the DFT code, with the same PAW files. A threshold shift is the vacuum step of a blank, which is the same stack with a layer of HfO₂, less this stack's.", "check_against_measurements": "This method missed its check: for six elements, differences between mean shifts were 0.32 V off, where 0.25 was allowed and predicting no change gives 0.44. That supports a large change's direction, and not its size. The other quantities are unchecked. No measured shift was compared for Ga. No measured shift was compared for Lu.", "limits": "There is no silicon channel, gate metal or fixed charge, and the layer was put at the interface by hand. The potentials have no explicit long-range electrostatics. PET-MAD's energies favour large dipoles more than r²SCAN's do, so it probably exaggerates differences between layers. The slab's free faces can set its gap. The melt's height is fixed by an assumed volume for each oxide, which the added thickness mostly repeats.", "note": "This is one small glass. Its step scatters from glass to glass by 0.6 to 1.2 V, depending on the layer, so only the mean of many is a prediction. A state's shares are as the DFT code divides it among the atoms, and another division would give other shares.", "zero_of_the_shifts": "The blank only adds HfO₂ to HfO₂, which should shift nothing, yet its vacuum step lies 0.26 ± 0.05 V from that of the stack with no layer, for an unknown cause. So the zero of these shifts is unsure by about that much, and those from the blank were mostly more negative than the measured ones. This layer's mean shift is negative from the blank and positive from the stack with no layer, so the calculation doesn't show which way it moves a threshold.", "threshold_shift_of_all_cells_V": {"mean": -0.138, "standard_error": 0.07, "cells": 128, "mean_from_the_stack_with_no_layer": 0.127}, "r2SCAN": {"vacuum_step_hafnia_less_silica_eV": -1.404, "slab_gap_eV": 3.461, "highest_filled_state_shares": {"O": 0.95, "Si": 0.03, "Hf": 0.01, "Lu": 0.01, "Ga": 0.0}, "lowest_empty_state_shares": {"O": 0.5, "Si": 0.0, "Hf": 0.5, "Lu": 0.0, "Ga": 0.0}, "threshold_shift_V": 0.95, "largest_force_left_eV_per_angstrom": 1.232, "dopants": {"Ga": {"effective_coordination_number": 4.34, "oxygen_bond_angstrom": 1.889, "share_of_its_oxygens_on_Si": 0.11, "share_of_its_oxygens_on_Hf": 0.89}, "Lu": {"effective_coordination_number": 5.51, "oxygen_bond_angstrom": 2.225, "share_of_its_oxygens_on_Si": 0.68, "share_of_its_oxygens_on_Hf": 0.46}}, "Si_O_Si_bridges": 39, "oxygens_on_one_Si": 19, "O_O_bonds": 0}, "structure_from_the_learned_potentials": {"cell_angstrom": [10.5, 10.5, 29.0], "elements": "O O Si Si Si O O O Si O O Si O O Si O Si O Si Si O O O O O Si O Si O O O O Si O Si Si O O Si O O O O Si O O O O O O Si O O Si O O O O O O Si O Si O Si Si O O O Si Si O O O O O O O Hf O O Hf O Hf O Hf Hf O Hf O Hf Hf O O Hf O O O Hf O O O O O O Hf O O Hf O O Hf O O Hf O Hf O Hf O Hf Hf Hf O Hf O Hf O O O Hf O O O O O O O O O Hf O O Hf O O O O Lu Lu O O Lu O Lu Lu Lu O O O Ga O O Ga", "tags": "11100011100110011011101000011110000000100010011110101111001111101011100022111121112122111221121122212221122111211111211112212211121212112211111211111111111111111111", "positions_angstrom": [[3.538, 0.979, 10.477], [9.052, 1.858, 11.521], [0.997, 8.367, 9.664], [5.177, 0.056, 7.037], [10.236, 8.836, 7.422], [8.065, 0.122, 8.736], [3.857, 5.549, 12.239], [2.354, 9.242, 9.54], [8.192, 3.218, 11.348], [1.141, 4.42, 7.816], [4.697, 5.555, 5.856], [2.78, 4.698, 11.457], [9.334, 4.323, 11.573], [2.021, 5.082, 5.451], [1.091, 3.98, 6.25], [9.932, 4.021, 17.848], [5.41, 8.109, 15.02], [6.965, 6.523, 6.999], [6.733, 10.096, 9.582], [6.041, 4.267, 9.735], [1.104, 6.728, 9.39], [5.476, 10.496, 8.6], [8.368, 6.664, 9.488], [4.266, 1.364, 6.638], [8.49, 2.088, 7.007], [3.159, 6.142, 5.982], [2.283, 10.496, 5.666], [4.215, 2.151, 11.376], [0.543, 8.43, 11.226], [0.943, 0.585, 10.773], [6.272, 5.664, 10.466], [9.384, 10.019, 6.627], [2.674, 8.983, 6.18], [4.204, 9.258, 6.757], [2.622, 1.268, 6.65], [8.585, 3.684, 6.663], [8.774, 4.814, 7.844], [2.877, 6.382, 7.569], [2.268, 0.368, 9.723], [6.706, 0.15, 6.43], [2.934, 7.616, 5.298], [1.292, 8.655, 7.011], [1.231, 10.09, 13.163], [8.154, 0.487, 7.158], [1.854, 2.555, 6.071], [6.727, 8.488, 9.739], [2.922, 4.851, 9.819], [6.651, 8.728, 14.216], [7.419, 3.403, 9.934], [9.471, 7.399, 7.23], [5.406, 6.168, 17.15], [7.084, 4.106, 6.072], [4.352, 7.362, 14.05], [0.272, 9.939, 11.913], [6.626, 0.326, 10.991], [6.194, 5.523, 13.556], [10.009, 3.853, 5.817], [5.543, 4.683, 8.22], [1.459, 7.115, 17.84], [8.16, 7.279, 11.888], [6.954, 7.189, 10.737], [2.873, 3.066, 11.799], [10.287, 6.162, 14.843], [2.164, 1.002, 8.21], [5.07, 6.469, 12.848], [2.068, 5.464, 8.632], [8.474, 2.471, 15.178], [4.984, 3.244, 10.453], [4.956, 1.591, 12.685], [8.352, 6.4, 7.862], [6.032, 5.204, 6.746], [10.206, 9.215, 9.003], [9.175, 3.451, 22.058], [1.669, 10.312, 21.439], [9.715, 1.908, 20.141], [5.547, 3.105, 15.125], [2.26, 10.466, 18.462], [5.735, 9.526, 19.073], [3.112, 8.712, 21.887], [9.709, 0.037, 18.096], [7.504, 4.532, 20.116], [9.825, 8.633, 17.274], [9.754, 8.796, 23.702], [5.694, 3.83, 20.771], [1.7, 1.717, 23.364], [2.881, 1.676, 21.701], [6.031, 10.338, 17.024], [1.968, 5.22, 19.61], [7.227, 4.114, 14.505], [3.929, 3.494, 21.853], [8.486, 1.533, 21.853], [0.4, 0.232, 19.707], [9.148, 4.972, 14.669], [6.61, 4.868, 22.598], [5.608, 0.184, 20.796], [2.09, 3.188, 17.898], [9.566, 7.146, 21.816], [7.012, 7.859, 23.629], [5.737, 6.732, 22.677], [7.261, 4.451, 16.792], [9.68, 10.287, 21.562], [1.304, 3.668, 21.564], [1.781, 8.764, 23.517], [6.627, 2.03, 21.082], [9.549, 7.339, 15.702], [0.426, 7.038, 23.277], [1.523, 6.927, 21.579], [1.753, 1.847, 19.972], [5.222, 7.514, 19.666], [4.143, 7.047, 17.845], [1.692, 5.143, 23.587], [5.772, 3.034, 17.19], [6.419, 6.332, 18.431], [5.654, 7.523, 11.795], [0.607, 3.503, 19.497], [9.526, 10.05, 15.11], [8.519, 5.355, 21.818], [6.104, 6.944, 15.952], [1.205, 0.448, 14.969], [5.145, 3.67, 18.94], [0.547, 6.797, 19.682], [2.823, 5.288, 21.878], [0.312, 3.5, 23.258], [0.274, 8.743, 19.392], [8.182, 8.655, 22.224], [9.696, 1.535, 23.545], [2.71, 8.721, 17.63], [9.889, 5.163, 20.16], [0.664, 2.3, 13.95], [7.179, 10.449, 22.221], [8.795, 0.885, 16.412], [9.716, 5.326, 23.598], [0.23, 1.526, 16.424], [5.196, 8.503, 21.44], [4.723, 5.833, 20.836], [3.225, 8.258, 19.872], [3.742, 6.879, 22.939], [4.107, 0.136, 22.125], [7.816, 9.421, 16.959], [7.183, 7.131, 21.122], [8.341, 5.184, 18.409], [4.239, 1.432, 20.03], [4.538, 4.867, 16.759], [0.488, 10.385, 23.151], [9.216, 9.93, 12.368], [6.248, 0.572, 15.105], [1.257, 9.226, 16.345], [4.546, 1.366, 17.3], [9.959, 6.303, 11.322], [8.679, 8.351, 13.827], [10.373, 6.877, 13.4], [7.135, 1.536, 17.573], [0.496, 2.799, 12.0], [9.271, 6.959, 18.401], [7.43, 0.81, 12.771], [2.494, 5.223, 17.371], [10.422, 3.428, 15.638], [1.239, 4.923, 11.799], [3.064, 1.006, 14.987], [7.252, 3.085, 12.699], [3.107, 1.655, 18.468], [4.57, 9.032, 16.172], [1.035, 5.389, 15.586], [4.721, 1.511, 14.538]]}, "structure_after_r2SCAN": {"cell_angstrom": [10.5, 10.5, 29.0], "elements": "O O Si Si Si O O O Si O O Si O O Si O Si O Si Si O O O O O Si O Si O O O O Si O Si Si O O Si O O O O Si O O O O O O Si O O Si O O O O O O Si O Si O Si Si O O O Si Si O O O O O O O Hf O O Hf O Hf O Hf Hf O Hf O Hf Hf O O Hf O O O Hf O O O O O O Hf O O Hf O O Hf O O Hf O Hf O Hf O Hf Hf Hf O Hf O Hf O O O Hf O O O O O O O O O Hf O O Hf O O O O Lu Lu O O Lu O Lu Lu Lu O O O Ga O O Ga", "tags": "11100011100110011011101000011110000000100010011110101111001111101011100022111121112122111221121122212221122111211111211112212211121212112211111211111111111111111111", "positions_angstrom": [[3.475, 1.01, 10.492], [8.94, 1.9, 11.624], [1.013, 8.384, 9.658], [5.177, 0.056, 7.037], [10.236, 8.836, 7.422], [8.065, 0.122, 8.736], [3.755, 5.657, 12.253], [2.364, 9.261, 9.52], [8.121, 3.249, 11.289], [1.141, 4.42, 7.816], [4.697, 5.555, 5.856], [2.707, 4.768, 11.473], [9.3, 4.343, 11.366], [2.021, 5.082, 5.451], [1.091, 3.98, 6.25], [9.631, 4.526, 17.65], [5.265, 8.69, 14.619], [6.965, 6.523, 6.999], [6.73, 10.098, 9.564], [6.025, 4.236, 9.712], [1.102, 6.745, 9.378], [5.476, 10.496, 8.6], [8.36, 6.66, 9.477], [4.266, 1.364, 6.638], [8.49, 2.088, 7.007], [3.159, 6.142, 5.982], [2.283, 10.496, 5.666], [4.136, 2.212, 11.342], [0.573, 8.493, 11.216], [0.873, 0.62, 10.689], [6.31, 5.612, 10.456], [9.384, 10.019, 6.627], [2.674, 8.983, 6.18], [4.204, 9.258, 6.757], [2.622, 1.268, 6.65], [8.585, 3.684, 6.663], [8.774, 4.814, 7.844], [2.877, 6.382, 7.569], [2.235, 0.379, 9.713], [6.706, 0.15, 6.43], [2.934, 7.616, 5.298], [1.292, 8.655, 7.011], [1.053, 10.334, 13.128], [8.154, 0.487, 7.158], [1.854, 2.555, 6.071], [6.787, 8.49, 9.624], [2.897, 4.871, 9.837], [6.475, 9.304, 13.726], [7.365, 3.312, 9.85], [9.471, 7.399, 7.23], [5.155, 6.833, 16.796], [7.084, 4.106, 6.072], [4.234, 7.793, 13.737], [0.187, 10.003, 11.841], [6.541, 0.331, 10.956], [6.086, 5.888, 13.499], [10.009, 3.853, 5.817], [5.543, 4.683, 8.22], [1.153, 7.301, 17.604], [8.044, 7.27, 11.844], [6.914, 7.185, 10.628], [2.817, 3.136, 11.805], [10.138, 6.421, 14.695], [2.164, 1.002, 8.21], [4.932, 6.709, 12.705], [2.068, 5.464, 8.632], [8.3, 2.856, 15.107], [4.92, 3.26, 10.405], [4.886, 1.677, 12.659], [8.352, 6.4, 7.862], [6.032, 5.204, 6.746], [10.206, 9.215, 9.003], [8.845, 3.93, 21.807], [1.339, 10.791, 21.188], [9.429, 2.389, 19.891], [5.32, 3.505, 14.956], [1.953, 11.037, 18.201], [5.412, 10.012, 18.882], [2.781, 9.191, 21.636], [9.269, 0.334, 18.021], [7.145, 5.03, 19.829], [9.44, 9.052, 16.947], [9.423, 9.274, 23.451], [5.333, 4.302, 20.475], [1.369, 2.196, 23.113], [2.55, 2.154, 21.45], [5.694, 10.769, 16.876], [1.692, 5.64, 19.444], [7.097, 4.398, 14.314], [3.598, 3.973, 21.603], [8.156, 2.011, 21.602], [0.14, 0.716, 19.408], [9.03, 5.23, 14.449], [6.28, 5.347, 22.347], [5.289, 0.682, 20.57], [1.734, 3.623, 17.595], [9.236, 7.624, 21.566], [6.682, 8.337, 23.378], [5.407, 7.211, 22.426], [7.06, 4.892, 16.579], [9.35, 10.766, 21.312], [0.974, 4.146, 21.313], [1.45, 9.242, 23.267], [6.306, 2.53, 20.841], [9.285, 7.536, 15.553], [0.096, 7.517, 23.026], [1.193, 7.406, 21.328], [1.456, 2.35, 19.723], [4.961, 7.995, 19.416], [3.905, 7.725, 17.528], [1.362, 5.621, 23.336], [5.552, 3.547, 16.989], [6.144, 6.882, 18.114], [5.514, 7.588, 11.506], [0.267, 3.965, 19.274], [9.203, 10.302, 15.055], [8.189, 5.834, 21.568], [5.96, 7.577, 15.637], [0.996, 0.768, 14.892], [4.687, 4.212, 18.659], [0.265, 7.204, 19.427], [2.493, 5.767, 21.627], [-0.019, 3.979, 23.007], [0.45, 9.19, 18.926], [7.852, 9.134, 21.973], [9.365, 2.014, 23.295], [2.134, 9.079, 17.725], [9.562, 5.624, 19.944], [0.471, 2.554, 13.91], [6.849, 10.927, 21.971], [8.433, 1.258, 16.267], [9.386, 5.805, 23.348], [-0.069, 1.79, 16.38], [4.866, 8.982, 21.189], [4.422, 6.322, 20.581], [2.913, 8.658, 19.686], [3.411, 7.357, 22.688], [3.777, 0.615, 21.874], [7.427, 9.798, 16.79], [6.855, 7.63, 20.855], [8.047, 5.713, 18.171], [3.944, 1.946, 19.789], [4.363, 5.486, 16.43], [0.157, 10.864, 22.901], [9.128, 9.93, 12.219], [6.195, 1.048, 15.018], [0.903, 9.556, 16.21], [4.278, 1.89, 17.048], [9.911, 6.358, 11.268], [8.471, 8.477, 13.613], [10.31, 7.156, 13.287], [6.833, 2.002, 17.462], [0.405, 2.844, 11.916], [8.969, 7.518, 18.298], [7.151, 0.852, 12.808], [2.332, 5.596, 17.151], [10.269, 3.723, 15.587], [1.163, 4.99, 11.79], [2.835, 1.38, 14.854], [7.102, 3.326, 12.575], [2.836, 2.171, 18.19], [4.477, 9.646, 15.682], [0.891, 5.677, 15.427], [4.538, 1.847, 14.494]]}, "run_times": ["melt and quench of 2 cells with the learned potential PET-MAD, 64 runs (164 atoms): 2,304 to 6,166 s each on 4 vCPUs (AMD EPYC, Intel Xeon).", "r²SCAN relaxation, 128 runs (164 atoms): 111 to 1,505 s each on 16 vCPUs (AMD EPYC, Intel Xeon).", "HSE06 single point, 4 runs (164 atoms): 470 to 1,416 s each on 16 vCPUs (AMD EPYC, Intel Xeon)."]}